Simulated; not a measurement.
{"formula": "InAl3P4", "space_group": "P-43m", "property": "a dopant's or impurity's charge states, levels and formation energy", "of": {"defect": "interstitial O"}, "series": ["Guests between the atoms in InAl3P4 (P-43m)", "O between the atoms in different crystals"], "results": {"r²SCAN": {"method": {"name": "r²SCAN supercell at one k-point, searched from several starting structures in PBEsol, corrected for its size, and set against HSE06's band edges, with the energies of the states that are stable or nearly so from a larger supercell of 96 atoms", "program": "VASP 6.6.1 for the supercells and the alignment of the band edges, and our DFT code for the host's permittivities, gap in HSE06 and competing phases, with our own scripts for the search, the relaxations and the size correction", "known_error": "As it's run here, against 10 measured levels of interstitials (all in Si or Ge), this method was 0.08 eV off on average, or 7% of the gap (18% at worst), where guessing mid-gap is 27% off. Any that it didn't find in the gap (2) count as at its edge. That passed our mark. The tests of the method as it's run here weren't blind: the calculation, and our rules for which values count, were refined after results on those cases had been seen, though nothing was fitted to them. Formation energies were checked only for 8 interstitial 3d metals in Si, and were 0.43 eV (16%) from measured ones on average, and mostly too low.", "formation_energies": "They are VASP's, all raised by 0.14 eV, which is our DFT code's difference from it on single points at a charge of 0, each with its own elements. That is because VASP's PAW files here are lighter."}, "values": {"host_band_gap_in_HSE06_eV": 2.4, "stable_charges": [0, -2], "further_charges_may_be_stable": true, "transition_levels": [{"charges": "0/-2", "above_valence_band_eV": 1.62, "below_conduction_band_eV": 0.78}], "formation_energy_with_fermi_level_at_valence_band_top_eV": {"0": 2.63, "-2": 5.88}, "formation_energy_with_fermi_level_in_mid_gap_eV": 2.63, "growth_for_these_energies": {"favours_the_defect": "most", "chemical_potentials_from_elements_at_0_K_eV": {"O": -4.52}, "in_equilibrium_with": ["the phases into which the crystal would decompose, in its place", "elemental P", "solid AlP from the Materials Project", "solid Al₂O₃ from the Materials Project"]}}, "bader_charges": {"method": "Bader's partition of r²SCAN's density in our DFT code, on VASP's structures and spins, in units of e. They are usually much smaller than formal charges.", "by_the_cell's_charge": {"+2": {"guest": -1.59, "nearest_neighbours": [{"element": "Al", "count": 1, "mean_charge": 2.31, "in_the_perfect_crystal": 2.2}, {"element": "P", "count": 1, "mean_charge": -0.06, "in_the_perfect_crystal": -1.89}]}, "0": {"guest": -1.66, "nearest_neighbours": [{"element": "Al", "count": 1, "mean_charge": 2.33, "in_the_perfect_crystal": 2.2}, {"element": "P", "count": 1, "mean_charge": -0.37, "in_the_perfect_crystal": -1.89}]}, "−2": {"guest": -1.73, "nearest_neighbours": [{"element": "Al", "count": 3, "mean_charge": 2.28, "in_the_perfect_crystal": 2.2}]}}}, "second_code": {"method": "Our DFT code repeated the stable states in r²SCAN as single points on VASP's structures and spins, with its own PAW files and its own energies of the elements. It then searched each for a lower electronic state, with the spin free and the atoms held. The structures, the band edges, any change in a larger supercell and any hydrogen-like estimate are taken from the first calculation, so those aren't checked.", "levels_above_valence_band": {"(0/−2)": {"VASP_eV": 1.62, "dft_eV": 1.61, "difference_as_percent_of_the_gap": -0.7}}, "formation_energy_from_the_elements_in_mid_gap": {"VASP_eV": -2.02, "dft_eV": -1.88, "difference_as_percent": 6.9}, "search_by_charge": {"+2": "It found no state more than 0.05 eV lower.", "0": "It found no state more than 0.05 eV lower.", "−2": "It found no state more than 0.05 eV lower."}}}, "HSE06": {"method": {"name": "HSE06 supercell at one k-point, with the atoms relaxed from where r²SCAN left them after a search in PBEsol, and corrected for its size, with r²SCAN's changes of energy in a larger supercell of 96 atoms", "program": "Our DFT code, after the semilocal runs in VASP 6.6.1, with our own scripts for the search, the relaxations and the size correction", "known_error": "As it's run here, against 9 measured levels of interstitials (all in Si or Ge), this method was 0.13 eV off on average, or 12% of the gap (28% at worst), where guessing mid-gap is 26% off. Any that it didn't find in the gap (2) count as at its edge. That missed our pass mark, since it lacked over a fifth of the levels. It gave no value for 1 more. The tests of the method as it's run here weren't blind: the calculation, and our rules for which values count, were refined after results on those cases had been seen, though nothing was fitted to them."}, "values": {"host_band_gap_eV": 2.4, "stable_charges": null, "transition_levels": [{"charges": "+2/0", "above_valence_band_eV": null, "below_conduction_band_eV": null}, {"charges": "0/-2", "above_valence_band_eV": 1.66, "below_conduction_band_eV": 0.74}]}}, "DD-RSH-CAM": {"method": {"name": "DD-RSH-CAM supercell at one k-point, with the atoms relaxed from where r²SCAN left them after a search in PBEsol, and corrected for its size, with r²SCAN's changes of energy in a larger supercell of 96 atoms", "program": "Our DFT code, after the semilocal runs in VASP 6.6.1, with our own scripts for the search, the relaxations and the size correction", "known_error": "As it's run here, against 9 measured levels of interstitials (all in Si or Ge), this method was 0.23 eV off on average, or 20% of the gap (54% at worst), and mostly too high, where guessing mid-gap is 26% off. Any that it didn't find in the gap (2) count as at its edge. That missed our pass mark, since it lacked over a fifth of the levels. It gave no value for 1 more. The tests of the method as it's run here weren't blind: the calculation, and our rules for which values count, were refined after results on those cases had been seen, though nothing was fitted to them."}, "values": {"host_band_gap_eV": 2.55, "stable_charges": null, "transition_levels": [{"charges": "+2/0", "above_valence_band_eV": null, "below_conduction_band_eV": null}, {"charges": "0/-2", "above_valence_band_eV": 1.76, "below_conduction_band_eV": 0.79}]}}}, "agreement": "This defect has no settled list of stable charges in HSE06 or DD-RSH-CAM, so the functionals aren't compared on those, or on whether it has donor or acceptor levels. The one level that can be compared is (0/−2): r²SCAN, HSE06 and DD-RSH-CAM put it 68%, 69% and 69% of the way up their gaps, and differ by 1% of the gap. Levels that aren't settled in HSE06 and DD-RSH-CAM are left out of this comparison, and may differ more. These results aren't independent: the hybrids start from r²SCAN's structures and spins, or from each other's, and try no other charge, and r²SCAN takes HSE06's band edges.", "formation_energy_from_the_elements_in_mid_gap": {"about": "The guest comes from its element at 0 K, and any atom that it replaces returns to its own, so no compound limits their chemical potentials. The Fermi level is in the middle of HSE06's gap, and each method has its own lowest charge there. The elements have r²SCAN's structures and magnetic orders in each method, but for weak moments and moves worth under 0.05 eV, and any change that r²SCAN found in a larger supercell is added in each. Unless it's noted otherwise, the r²SCAN and rev-vdW-DF2 values are VASP's, shifted by our DFT code's difference from it on single points in r²SCAN. The HSE06 value comes from the same code and supercells as its levels, with no dispersion forces. The rev-vdW-DF2 value comes from single points in VASP on r²SCAN's structures and spins, at each charge within 0.5 eV of the lowest in r²SCAN. HSE06's and rev-vdW-DF2's formation energies haven't been checked against measurements.", "r²SCAN": {"program": "VASP, shifted towards our DFT code", "charge": 0, "energy_eV": -1.88}, "HSE06": {"no_value": "It isn't settled in this method."}, "rev-vdW-DF2": {"program": "VASP, shifted towards our DFT code", "charge": 0, "energy_eV": -1.84}, "agreement": {"on_the_sign": "they agree", "spread_eV": 0.04, "spread_as_percent_of_the_mean_size": 2}}, "explaining_quantities": {"about": "These are for the first supercell, and the charges that came out stable, except those whose energy is only an estimate. Each functional relaxes from the last one's structure, and stops once it's predicted to gain under 8 meV more (16 in r²SCAN, after its first step), so distances may be a few hundredths of an Å off its own minimum, or still the last one's. One k-point can split bonds that should be equal, by as much as 6% for a soft centre in a narrow gap, and so a splitting of that size doesn't show a real distortion. A guest's move off its site may be false too. Orbitals are Kohn–Sham ones at the supercell's one k-point, which misses the band edges, and count from that functional's own valence-band top with no correction for the cell's charge, so they aren't transition levels. The nearest atoms needn't all be bonded.", "host_band_edges_on_r²SCAN's_structure_with_the_mean_potentials_aligned": {"r²SCAN": {"valence_band_top_eV": 0.0, "conduction_band_bottom_eV": 2.06}, "HSE06": {"valence_band_top_eV": -0.28, "conduction_band_bottom_eV": 2.12}}, "host_static_permittivity_in_r²SCAN_principal_values": [10.2, 10.2, 10.2], "r²SCAN": {"moments_and_shares": "within VASP's atomic spheres", "by_charge": {"+2": {"is_settled": false, "nearest_atoms_Å": {"P": [1.66, 3.02], "Al": [1.83], "In": [2.29]}, "largest_move_of_a_host_atom_Å": 0.89, "the_cell's_moment_μB": 0, "highest_filled_orbital": {"eV": -0.3, "percent_on_the_guest": 10}, "lowest_empty_orbital": {"eV": 1.6, "percent_on_the_guest": 2}}, "0": {"nearest_atoms_Å": {"P": [1.61, 3.04], "Al": [1.71, 2.95]}, "largest_move_of_a_host_atom_Å": 0.5, "the_cell's_moment_μB": 0, "highest_filled_orbital": {"eV": -0.1, "percent_on_the_guest": 20}, "lowest_empty_orbital": {"eV": 2.44, "percent_on_the_guest": 1}}, "-2": {"nearest_atoms_Å": {"Al": [1.88, 1.88, 1.88], "In": [2.57]}, "largest_move_of_a_host_atom_Å": 0.5, "the_cell's_moment_μB": 0, "highest_filled_orbital": {"eV": -0.11, "percent_on_the_guest": 4}, "lowest_empty_orbital": {"eV": 2.57, "percent_on_the_guest": 0}}}}, "HSE06": {"moments_and_shares": "Hirshfeld's and Voronoi's, in our DFT code", "by_charge": {"+2": {"is_settled": false, "nearest_atoms_Å": {"P": [1.66, 3.01], "Al": [1.83], "In": [2.3]}, "largest_move_of_a_host_atom_Å": 0.92, "the_cell's_moment_μB": 0, "highest_filled_orbital": {"eV": -0.37, "percent_on_the_guest": 5}, "lowest_empty_orbital": {"eV": 2.1, "percent_on_the_guest": 2}}, "0": {"is_settled": false, "nearest_atoms_Å": {"P": [1.6, 3.04], "Al": [1.7, 2.95]}, "largest_move_of_a_host_atom_Å": 0.49, "the_cell's_moment_μB": 0, "highest_filled_orbital": {"eV": -0.21, "percent_on_the_guest": 11}, "lowest_empty_orbital": {"eV": 2.81, "percent_on_the_guest": 0}}, "-2": {"is_settled": false, "nearest_atoms_Å": {"Al": [1.87, 1.87, 1.87], "In": [2.59]}, "largest_move_of_a_host_atom_Å": 0.5, "the_cell's_moment_μB": 0, "highest_filled_orbital": {"eV": -0.18, "percent_on_the_guest": 2}, "lowest_empty_orbital": {"eV": 2.93, "percent_on_the_guest": 1}}}}, "DD-RSH-CAM": {"moments_and_shares": "Hirshfeld's and Voronoi's, in our DFT code", "by_charge": {"+2": {"is_settled": false, "nearest_atoms_Å": {"P": [1.65, 3.01], "Al": [1.82], "In": [2.29]}, "largest_move_of_a_host_atom_Å": 0.91, "the_cell's_moment_μB": 0, "highest_filled_orbital": {"eV": -0.38, "percent_on_the_guest": 4}, "lowest_empty_orbital": {"eV": 2.23, "percent_on_the_guest": 2}}, "0": {"is_settled": false, "nearest_atoms_Å": {"P": [1.58, 3.04], "Al": [1.68, 2.96]}, "largest_move_of_a_host_atom_Å": 0.47, "the_cell's_moment_μB": 0, "highest_filled_orbital": {"eV": -0.22, "percent_on_the_guest": 9}, "lowest_empty_orbital": {"eV": 2.97, "percent_on_the_guest": 0}}, "-2": {"is_settled": false, "nearest_atoms_Å": {"Al": [1.86, 1.86, 1.86], "In": [2.58]}, "largest_move_of_a_host_atom_Å": 0.51, "the_cell's_moment_μB": 0, "highest_filled_orbital": {"eV": -0.17, "percent_on_the_guest": 1}, "lowest_empty_orbital": {"eV": 3.1, "percent_on_the_guest": 1}}}}}, "structure": {"host": {"relaxed_in": "r²SCAN", "relaxed_by": "our DFT code", "cell": {"a": 5.579}, "sites": [["In", "1a", 0, 0, 0], ["Al", "3c", 0, 0.5, 0.5], ["P", "4e", 0.261, 0.261, 0.261]], "starting_structure": "an ordered model of a disordered alloy, made by putting other elements into a structure from the Materials Project or the Crystallography Open Database and relaxing it with the learned potential PET-OMat"}, "defect_in_r²SCAN": {"supercell_vectors_Å": [[-5.579, -5.579, 5.579], [-5.579, 5.579, 5.579], [-5.579, 0.0, -11.159]], "the_16_nearest_atoms_from_the_guest_by_charge_Å": {"+2, not settled": [["P", -1.59, -0.37, 0.32], ["Al", 0.91, -1.14, 1.11], ["In", 0.54, 1.56, -1.59], ["P", -1.23, -1.97, 1.93], ["P", 2.04, 0.16, 2.61], ["Al", -2.61, 1.57, 1.37], ["P", 2.01, -2.66, -0.22], ["Al", -2.64, -1.39, -1.59], ["P", 1.91, 0.09, -3.04], ["P", 1.93, 3.04, -0.17], ["Al", 3.25, 1.61, 1.2], ["Al", 3.28, -1.28, -1.67], ["P", -1.0, 2.93, 2.48], ["P", -1.12, -2.55, -2.97], ["P", -1.15, 2.9, -2.89], ["In", 0.27, -3.98, -1.48]], "0": [["P", -0.58, 1.02, -1.1], ["Al", 1.23, -0.94, 0.72], ["Al", -1.88, 2.22, 0.46], ["P", -0.24, -2.32, 1.95], ["In", -1.84, -0.7, -2.41], ["P", 2.45, 0.72, 1.88], ["Al", 1.07, 2.16, -2.36], ["P", 2.45, -2.23, -0.83], ["In", -1.71, -0.74, 3.24], ["P", -3.19, 0.75, 1.81], ["P", -0.29, 3.39, 1.8], ["P", -3.15, -2.16, -0.83], ["Al", -1.69, -3.52, 0.51], ["Al", 1.05, 2.05, 3.27], ["P", 2.41, 3.4, -0.84], ["Al", 1.06, -3.51, -2.28]], "-2": [["Al", -1.03, 1.04, -1.17], ["Al", 1.17, 1.04, 1.03], ["Al", -1.04, -1.17, 1.03], ["In", 1.49, -1.48, -1.49], ["P", 0.03, -0.03, 2.83], ["P", -2.84, -0.03, -0.05], ["P", 0.06, 2.85, -0.06], ["P", 0.06, -3.01, -0.07], ["P", 0.08, -0.04, -3.02], ["P", 3.03, -0.04, -0.07], ["P", -2.61, 2.62, 2.61], ["Al", -1.3, 4.14, 1.31], ["Al", -4.14, 1.33, 1.31], ["Al", -1.3, 1.34, 4.15], ["P", -2.53, -2.87, 2.52], ["P", 2.88, 2.53, 2.53]]}}}, "notes": {"on all the methods": ["Charges from +2 to −2 were calculated, in a supercell of 48 atoms whose images lie 9.7 Å apart. There, at one mean-value k-point, away from Γ, VASP relaxed 135 defect structures with PBEsol, and then, with r²SCAN, the best at each charge that the defect held. A relaxation stops, often at its first step in the second functional, once it is predicted to gain under 4 meV more in the first or 8 meV in the second (16 after its first step), and that gain is counted. One that runs out of steps may have up to 50 meV left. The size correction (after Kumagai and Oba) uses a static permittivity of 10.2. Of the structures in PBEsol, 96 began from random places, at charges of +2, +1, 0 and −2, and ten of these came to no usable end. An earlier best structure at each such charge was also relaxed further in PBEsol, towards a tolerance of 0.2 meV. Where PBEsol left other forms near the best there, the lowest few were relaxed in r²SCAN too. Last, six in PBEsol began from the best structure of a nearby charge. That stage, with its finds carried to nearby charges, lowered the first supercell's own state by 0.32 eV at +2. Since the first supercell's size can decide between close structures, three more of them, at a charge of 0, were relaxed in r²SCAN in a larger one too. No clearly lower state came of that.", "Only its likeliest places and some random ones were calculated, so a lower one may have been missed.", "A guest that takes a host atom's site, and leaves that atom between the others, can count as this defect too, but the search often misses such forms. The values aren't compared with those of the two as separate defects, which may cost less.", "Only the nearest neighbours are listed, so longer bonds may be left out.", "Every value leaves out spin–orbit coupling, which in r²SCAN narrows the host's gap by 0.04 eV (2%).", "The host was relaxed with its symmetry kept. On a coarser k-mesh that both codes took, VASP's gap with the supercell's PAW files differs from our DFT code's in HSE06 by +0.001 eV (+0.1%), and in DD-RSH-CAM by +0.004 eV (+0.1%).", "DD-RSH-CAM's share of exact exchange comes from the electronic permittivity in r²SCAN, and wasn't made self-consistent. Fitted to the screening in the random-phase approximation on r²SCAN's bands, its inverse range is 1.23 Å⁻¹.", "The search can still miss a lower structure. In 91 settled defects of a random sample, twelve further random starting structures at each charge that they held lowered the least energy at some Fermi level by over 0.1 eV in 11, in r²SCAN's first supercell. The median of those falls was 0.4 eV (17% of the gap), and the largest 1.9 eV. Counting unstable charges too, 27 of 424 states fell by over 0.1 eV. This record's search had one more round than was tested there, and how often that still misses a structure wasn't measured.", "At a charge of +2, the search's last stage replaced its earlier state, for a gain of under 0.5 eV. That earlier state could still be the lower in a larger supercell or a hybrid.", "To scale any error here, 0.1 eV is 4.2% of this crystal's gap in HSE06. The tests and other runs of ours that the methods' notes cite mostly used earlier builds of the programs."], "on r²SCAN": ["Aligned by the mean electrostatic potential, HSE06's valence-band top lies 0.28 eV below r²SCAN's, and its conduction-band bottom 0.06 eV above r²SCAN's, whose gap is 2.06 eV with the supercell's settings. Unless it is said below, a deep level stays put while those edges move, so its depth changes by that edge's shift.", "With r²SCAN, VASP also relaxed the states that are stable or nearly so in a larger supercell, of 96 atoms whose images lie 13.7 Å apart, and corrected them likewise. That changed their energies by +0.04 eV at +2, +0.08 eV at 0, −0.17 eV at −1 and +0.04 eV at −2. The results include those changes, while the structures are the first cell's. Any other charge takes the change of the nearest one that was repeated. Counting from the valence-band top, the first cell alone gave (0/−2) at 1.65 eV.", "The level (0/−2) takes more than one electron at once (negative U), and there the charge −1 lies 1.09 eV higher with its hole self-trapped (and its self-interaction taken out).", "At a charge of −2, it has 3 Al at 1.88 Å. At a charge of 0, it has 1 P at 1.61 Å and 1 Al at 1.71 Å. At a charge of +2, it has 1 P at 1.66 Å and 1 Al at 1.83 Å, and 2 P atoms have moved 0.8 to 0.9 Å off their sites, and two P have formed a bond of 2.30 Å.", "These energies put the crystal 12 meV per atom above its competing phases of other formulas, which is within the functional's error, so it is taken as level with them, which narrows the chemical potentials' range or fixes them. From its element at 0 K, whatever else that would form, it costs 4.52 eV less.", "These further numbers aren't settled. A state at a charge of +1 isn't counted, since this method can't put a further, loosely held hole on the same footing as the trapped first one. If it is counted, then by r²SCAN's own states, at +2, +1, 0, −1 and −2, without the trapped one, (+2/+1) lies 0.17 eV inside the valence band, and (+1/0) lies 0.17 eV above the valence-band top. The distortion that traps the hole costs 0.61 eV, so that its light would peak at 1.25 eV.", "At a charge of +2, but for the move of the valence-band top to HSE06's, holes are bound hardly more deeply than in the perfect crystal, if at all, and may lie on the host. So that charge isn't counted. Whether a charge more positive than 0 is stable isn't known, since that turns on an energy that this method can't give.", "These numbers aren't settled, and are only for information. With the Fermi level at the valence-band top, the formation energy came out at 2.63 eV at a charge of +2. Counted from the valence-band top, the runs put the level (+2/0) at 0.00 eV.", "With the Fermi level at the valence-band top, the formation energy is 5.35 eV at a charge of −1. By these runs that charge is never stable.", "O₂ is taken as no richer than at 1000 K and 1 bar, and all else is at 0 K.", "HSE06 often makes so wide a gap too narrow, by a few tenths of an eV or, in the widest, by over 2 eV, so levels may lie further from one edge or both than is given, and one just inside the true gap may be missed. The edges' error also passes into the formation energies of charged states, and of those with a shallow or localised carrier.", "The chemical potentials rest on energies at 0 K in r²SCAN, by our DFT code, of the elements, the host and any competing phases, each relaxed within its symmetry and searched for lower magnetic states in small cells. Those phases were picked from lists of known and predicted crystals by earlier calculations and learned potentials' estimates, so one may have been missed. Unmeasured cells that seem to be only the host with a little of the guest weren't counted."], "on HSE06": ["Our DFT code then relaxed the perfect cell and six of the defect's structures in HSE06, on the same lattice. The perfect cell's atoms moved by up to 0.01 Å, which gained 0.00 eV, and the defect's structures were given the same moves beforehand. The valence-band top and the gap of 2.40 eV are HSE06's by our DFT code for the crystal's own cell, whose atoms were relaxed likewise, but on a k-mesh and with its symmetry kept. That hardly changed the gap.", "The study in r²SCAN has these doubts. At a charge of +2, but for the move of the valence-band top to HSE06's, holes are bound hardly more deeply than in the perfect crystal, if at all, and may lie on the host. So that charge isn't counted. Whether a charge more positive than 0 is stable isn't known, since that turns on an energy that this method can't give. The hybrid started only from its structures, so a level beside a charge of +2 isn't settled here either.", "At each structure's end our DFT code searched for a lower electronic state, with the net spin free. The atoms were held in that search, so it can miss a state that is lower only once they have moved. For the states that count it found none more than 0.03 eV lower.", "With r²SCAN, VASP also relaxed the states that are stable or nearly so in a larger supercell, of 96 atoms whose images lie 13.7 Å apart, and corrected them likewise. That changed their energies by +0.04 eV at +2, +0.08 eV at 0, −0.17 eV at −1 and +0.04 eV at −2. HSE06 wasn't run in that cell, and its energies at those charges are given the same changes. Any other charge takes the change of the nearest one that was repeated.", "As the Fermi level rises through the gap, the defect's charge seems to go from +2 to 0, then −2. (+2/0) isn't settled: at a charge of +1, no state was found that holds its electron, but with a calculated band mass of 0.6 free-electron masses that would be bound too tightly for a hydrogen-like model. Whatever that state's energy, the charges +2 and 0 cross 0.02 eV above the valence-band top and 2.38 eV below the conduction-band bottom. The charge of 0 may not be stable at all, since the state at a charge of +1 may lie lower. (0/−2) lies 1.66 eV above the valence-band top and 0.74 eV below the conduction-band bottom. It takes more than one electron at once (negative U), and there the charge −1 lies 0.98 eV higher.", "Counting from the valence-band top, the study from r²SCAN's energies, in the same gap, has (+2/0) unsettled at 0.00 eV; (0/−2) at 1.62 eV. Not all of that study's levels are settled.", "At a charge of −2, it has 3 Al at 1.87 Å. At a charge of 0, it has 1 P at 1.60 Å and 1 Al at 1.70 Å. At a charge of +2, it has 1 P at 1.66 Å and 1 Al at 1.83 Å, and 2 P atoms have moved 0.8 to 0.9 Å off their sites, and two P have formed a bond of 2.29 Å.", "The defect's own relaxation in HSE06 gained 0.01 eV at +2, 0.01 eV at 0, 0.13 eV at −1 and 0.01 eV at −2.", "These further numbers aren't settled. A state at a charge of +1 isn't counted, since a carrier is held only weakly or loosely, and a distortion that wasn't calculated might trap it. If it is counted, then by HSE06's own states, at +2, +1, 0, −1 and −2, (+2/+1) lies 0.01 eV above the valence-band top, and (+1/0) lies 0.03 eV above the valence-band top.", "HSE06 often makes so wide a gap too narrow, by a few tenths of an eV or, in the widest, by over 2 eV, so levels may lie further from one edge or both than is given, and one just inside the true gap may be missed."], "on DD-RSH-CAM": ["Our DFT code then relaxed the perfect cell and six of the defect's structures in DD-RSH-CAM, on the same lattice. The perfect cell's atoms hardly moved. The valence-band top and the gap of 2.55 eV are DD-RSH-CAM's by our DFT code for the crystal's own cell, whose atoms were relaxed likewise, but on a k-mesh and with its symmetry kept. That hardly changed the gap. DD-RSH-CAM's share of exact exchange falls from 100% at short range to 13% at long range, which is the inverse of the crystal's electronic permittivity, and is half way between at 0.4 Å.", "The study in r²SCAN has these doubts. At a charge of +2, but for the move of the valence-band top to HSE06's, holes are bound hardly more deeply than in the perfect crystal, if at all, and may lie on the host. So that charge isn't counted. Whether a charge more positive than 0 is stable isn't known, since that turns on an energy that this method can't give. The hybrid started only from its structures, so a level beside a charge of +2 isn't settled here either.", "At each structure's end our DFT code searched for a lower electronic state, with the net spin free. The atoms were held in that search, so it can miss a state that is lower only once they have moved. For the states that count it found none more than 0.03 eV lower.", "With r²SCAN, VASP also relaxed the states that are stable or nearly so in a larger supercell, of 96 atoms whose images lie 13.7 Å apart, and corrected them likewise. That changed their energies by +0.04 eV at +2, +0.08 eV at 0, −0.17 eV at −1 and +0.04 eV at −2. DD-RSH-CAM wasn't run in that cell, and its energies at those charges are given the same changes. Any other charge takes the change of the nearest one that was repeated.", "As the Fermi level rises through the gap, the defect's charge seems to go from +2 to 0, then −2. (+2/0) isn't settled: at a charge of +1, no state was found that holds its electron, but with a calculated band mass of 0.6 free-electron masses that would be bound too tightly for a hydrogen-like model. Whatever that state's energy, the charges +2 and 0 cross 0.10 eV above the valence-band top and 2.45 eV below the conduction-band bottom. The charge of 0 may not be stable at all, since the state at a charge of +1 may lie lower. (0/−2) lies 1.76 eV above the valence-band top and 0.79 eV below the conduction-band bottom. It takes more than one electron at once (negative U), and there the charge −1 lies 0.96 eV higher.", "Counting from the valence-band top, the study from r²SCAN's energies, in HSE06's gap of 2.4 eV, has (+2/0) unsettled at 0.00 eV; (0/−2) at 1.62 eV. That puts (0/−2) 0.78 eV below HSE06's conduction-band bottom. Not all of that study's levels are settled.", "At a charge of −2, it has 3 Al at 1.86 Å. At a charge of 0, it has 1 P at 1.58 Å and 1 Al at 1.68 Å. At a charge of +2, it has 1 P at 1.65 Å and 1 Al at 1.82 Å, and 2 P atoms have moved 0.8 to 0.9 Å off their sites, and two P have formed a bond of 2.29 Å.", "The defect's own relaxation in DD-RSH-CAM gained 0.02 eV at +2, 0.04 eV at 0, 0.16 eV at −1 and 0.03 eV at −2.", "These further numbers aren't settled. A state at a charge of +1 isn't counted, since a carrier is held only weakly or loosely, and a distortion that wasn't calculated might trap it. If it is counted, then by DD-RSH-CAM's own states, at +2, +1, 0, −1 and −2, (+2/+1) lies 0.06 eV above the valence-band top, and (+1/0) lies 0.14 eV above the valence-band top."]}, "run_times": ["HSE06 single point, with a search for lower states, in our DFT code (48 atoms): 162 s on 8 vCPUs (AMD EPYC).", "HSE06 relaxation, with a search for lower states, in our DFT code, 8 runs (48 to 49 atoms): 143 to 1,137 s each on 8 vCPUs (AMD EPYC, Intel Xeon).", "HSE06 band edges of the host in our DFT code, 2 runs (8 atoms): 8 s each on 16 vCPUs (AMD EPYC).", "HSE06 relaxation of the host's own cell in our DFT code (8 atoms): 13 s on 8 vCPUs (AMD EPYC).", "DD-RSH-CAM single point, with a search for lower states, in our DFT code (48 atoms): 630 s on 8 vCPUs (Intel Xeon).", "DD-RSH-CAM relaxation, with a search for lower states, in our DFT code, 8 runs (48 to 49 atoms): 247 to 1,314 s each on 8 vCPUs (AMD EPYC, Intel Xeon).", "DD-RSH-CAM band edges of the host in our DFT code, 2 runs (8 atoms): 11 to 30 s each on 16 vCPUs (AMD EPYC).", "DD-RSH-CAM relaxation of the host's own cell in our DFT code (8 atoms): 36 s on 8 vCPUs (Intel Xeon).", "HSE06 single point of a reference in our DFT code (2 atoms): 10 s on 8 vCPUs (AMD EPYC).", "r²SCAN single point, with a search for lower states, in our DFT code, 4 runs (48 to 49 atoms): 44 to 68 s each on 8 vCPUs (AMD EPYC, Intel Xeon).", "r²SCAN single point of a reference in our DFT code (2 atoms): 9 s on 8 vCPUs (AMD EPYC)."]}